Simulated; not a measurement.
{"formula": "Ag2SiTeS4", "space_group": "P1", "property": "Bader charges", "method": {"name": "r²SCAN+rVV10, with Bader's analysis of the density", "program": "our DFT code", "known_error": "In our tests on over 100 crystals, our DFT code's and VASP's mean charges of an element differed by 0.01 e in the median, and by about 0.3 e at most, in perchlorates, where our DFT code's match a calculation with all the electrons."}, "notes": ["Sites are numbered by element in the order of the structure's list, and are given only where an element's atoms differ by 0.05 e or more.", "A Bader charge is not an oxidation state: in a salt it's usually smaller, and in an alloy it also counts how the atoms share the space.", "Our own script averages the atoms' charges, and gives any maximum of the density on a bond between two like atoms of a non-metal or metalloid to those atoms.", "The values leave out spin–orbit coupling.", "The remaining notes are on the crystal's structure and ground state.", "r²SCAN+rVV10 puts Cu's and Ag's filled d levels too high, so such a compound's gap is typically 0.6 to 1.1 eV too narrow, and can close."], "caution": "The crystal's structure or ground state is in some doubt; see the notes after the results.", "values": {"mean_charges_e": {"Ag": 0.44, "Si": 2.64, "Te": 0.66, "S": -1.04}, "charges_of_unlike_sites_e": {"S1": -0.97, "S2": -1.09, "S3": -1.06, "S4": -1.06}, "mean_basin_volumes_Å3": {"Ag": 19.9, "Si": 5.8, "Te": 26.2, "S": 25.5}}, "structure": {"cell": {"a": 5.889, "b": 6.099, "c": 6.339, "alpha": 107.43, "beta": 114.64, "gamma": 106.56}, "sites": [["Ag", "1a", 0, 0, 0], ["Ag", "1a", -0.0415, 0.314, 0.5721], ["Si", "1a", 0.3673, 0.8743, 0.6655], ["Te", "1a", 0.6121, 0.4493, 0.2135], ["S", "1a", 0.0026, -0.1126, 0.3839], ["S", "1a", 0.3082, 0.8227, 0.9568], ["S", "1a", 0.4356, 0.5498, 0.5313], ["S", "1a", 0.7343, 0.2305, 0.8412]], "relaxed_in": "r²SCAN+rVV10", "starting_structure": "a calculated one from the Alexandria database"}, "ground_state": {"method": "r²SCAN+rVV10", "program": "our DFT code", "energy_above_hull_meV_per_atom": 59, "magnetic_order": "none"}, "notes_on_the_results": {"notes": ["The remaining notes are on the crystal's structure and ground state.", "The crystal's relaxation moved far from the starting structure."]}, "run_times": {"this_property": ["Our DFT code, r²SCAN+rVV10 single point with Bader charges (8 atoms, 252 k-points): 16 s on 16 vCPUs (AMD EPYC)."]}}